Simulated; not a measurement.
{"formula": "ZnFeF5·2H2O", "space_group": "Imma", "property": "altermagnetism and spin splitting", "method": {"name": "r²SCAN+U (U = 2.5 eV on Fe)", "program": "dft", "known_error": "Its classing of a given order agreed with a second analysis for all 137 antiferromagnets in our tests, and r²SCAN overstated the largest splitting by 40% in the one metal that we set against photoemission (Yang et al., arXiv:2405.12575)."}, "notes": ["A mean splitting is over a k-mesh with points where symmetry allows no splitting, which in our tests made it typically 5% too low, and can hide most of a small one.", "The remaining notes are on the crystal's structure and ground state.", "A measured crystal that otherwise matches it is reported with a distortion to a lower symmetry, which the calculated one lacks.", "In our tests on five chlorides and bromides, the gap in r²SCAN with a U was up to 1.5 eV too narrow. We have tested no fluoride, whose gap may be several eV too narrow.", "r²SCAN+U can choose the wrong magnetic order, or give one to a crystal that really has none."], "structure": {"cell": {"a": 7.489, "b": 10.811, "c": 6.45}, "sites": [["Zn", "4a", 0, 0, 0], ["Fe", "4c", 0.25, 0.25, 0.25], ["O", "8h", 0, 0.0565, 0.7012], ["H", "16j", 0.1044, 0.0836, 0.6239], ["F", "4e", 0, 0.25, 0.3334], ["F", "16j", 0.2058, 0.1233, 0.0451]], "relaxed_in": "r²SCAN+U (U = 2.5 eV on Fe)", "starting_structure": "a measured one from the Crystallography Open Database"}, "values": {"is_altermagnet": true, "largest_spin_moment_within_a_sphere_μB": 4.09, "wave_type": "d", "mean_splitting_in_the_top_1_eV_of_filled_states_eV": 0.037, "mean_splitting_in_the_bottom_1_eV_of_empty_states_eV": 0.003, "largest_splitting_in_those_filled_states_eV": 0.372, "is_clearly_below_other_sorts_of_order": true, "best_other_order_less_best_altermagnet_meV_per_magnetic_atom": 0.6}, "measured": ["Measured on ZnFeF5(H2O)2 (phase not stated): ordered moment 3.78 μB (for Fe, 1.5 K, Fe3+, neutron powder diffraction)."], "ground_state": {"method": "r²SCAN+U", "program": "dft", "energy_above_hull_meV_per_atom": 0, "magnetic_order": "antiferromagnetic"}, "notes_on_the_results": {"notes": ["In the calculated order, spins are opposed in all of the Fe–Fe pairs at 3.74 Å. The real crystal's pattern can be another.", "It is an altermagnet, of d-wave type. No translation or inversion takes one spin's atoms to the other's, but a twofold rotation does. So the two spins' bands are split, with a sign that changes across two surfaces through Γ. Of the orders that were searched, the best that isn't an altermagnet lies 0.6 meV per Fe higher. That compares the best order of each sort on the structure and k-points of the search's rougher runs, and so leaves out what each gains by relaxing. The two oppose about the same shares of the near pairs of spins, so a list of orders by those shares may show them as one. An order that alternates from cell to cell is no altermagnet. For each of the 4 distinct ways to double the cell, the one that is most like this order was also run, with no atom moved from this order's own relaxed structure. The lowest of those, which alternates across the (011) planes, lies 0.6 meV per Fe higher. The energy that is given for the best other order counts the lowest of the doubled cells too.", "The splittings leave out spin–orbit coupling, and are between each band and the same band of the other spin at its k-point. The largest splitting found in the top 1 eV of the filled states is 0.37 eV, between −0.71 and −0.34 eV from the valence top, at the zone-boundary point k = (0.5, 0, 0.5). Bands are paired in order of energy, which understates a splitting where they cross. Here k is in the reciprocal axes of the conventional cell.", "The remaining notes are on the crystal's structure and ground state.", "The crystal's relaxation began in space group Imm2 with 26 atoms in the primitive cell, and ended within 0.03 Å of the higher symmetry of space group Imma."]}, "run_times": {"this_property": ["r²SCAN+U single point, 5 runs (spin-polarised): from 24 s (26 atoms, 128 k-points) to 42 s (52 atoms, 64 k-points) on 16 vCPUs (AMD EPYC), summing to 3.0 min."]}}